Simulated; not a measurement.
{"formula": "Rb3Sb2Br9", "space_group": "P-3m1", "property": "the gap in a hybrid made for molecules, with unscreened exchange at long range", "method": {"name": "a long-range corrected hybrid, starting from the crystal as relaxed in r²SCAN+rVV10", "program": "dft", "settings": {"hybrid": "LC-wPBE"}, "run_in": "LC-ωPBE", "as_run": ["The DFT code calculated the crystal as relaxed in r²SCAN+rVV10, with no atom moved, in LC-ωPBE, which has no exact exchange at short range and 100% at long range, on PBE."], "in_general": "CAM-B3LYP (Yanai et al., 2004) and LC-ωPBE (Vydrov and Scuseria, 2006) lack a crystal's screening. Spin–orbit coupling and zero-point motion are left out. Allowing for those, in our tests CAM-B3LYP's gaps were 1 to 3 eV too wide in semiconductors and main-group oxides, and LC-ωPBE's 4 to 5, reaching 5 and 7 with partly filled d shells. CAM-B3LYP was within about 1 eV in alkali halides and alkaline-earth fluorides. The DFT code gives the levels and the moments. Our own scripts find the band edges, taking levels between the k-mesh's points from a like hybrid of shorter range."}, "notes": ["The DFT code calculated the crystal as relaxed in r²SCAN+rVV10, with no atom moved, in LC-ωPBE, which has no exact exchange at short range and 100% at long range, on PBE."], "structure": {"cell": {"a": 7.736, "c": 9.597}, "sites": [["Rb", "1a", 0, 0, 0], ["Rb", "2d", "1/3", "2/3", 0.3329], ["Sb", "2d", "1/3", "2/3", 0.8072], ["Br", "3e", 0.5, 0, 0], ["Br", "6i", 0.1658, 0.8342, 0.6582]], "relaxed_in": "r²SCAN+rVV10", "starting_structure": "a calculated one from the Materials Project"}, "values": {"band_gap_by_LC-ωPBE_in_eV": 6.35}, "notes_on_the_results": {"notes": ["Band gap (LC-ωPBE): 6.35 eV, direct, at Γ. r²SCAN+rVV10's own gap is 1.97 eV, and direct."]}, "run_times": {"this_calculation": ["LC-ωPBE single point (14 atoms, 18 k-points): 32 s on 16 vCPUs (AMD EPYC).", "The DFT code, double-range-separated hybrid single point with band energies (14 atoms, 18 k-points, bands at 2 k-points): 45 s on 16 vCPUs (AMD EPYC).", "Together these used 21 vCPU-minutes."]}}